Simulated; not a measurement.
{"film": "amorphous In–Si–Zn oxide (In:Si:Zn = 3:1:2)", "atoms_in_a_cell": {"In": 30, "Si": 10, "Zn": 20, "O": 85}, "method": "Plane-wave PAW calculations in our DFT code, on periodic amorphous cells of 52 to 72 metal atoms, which a learned potential quenched and r²SCAN relaxed. The other methods are single points there, and the nuclei are at rest. DD-PBE0 has 1/ε∞ of exact exchange, and HISS is a double range-separated hybrid. DD-RSH-CAM has Thomas and Fermi's range here, counting any filled outer d shells, which isn't fitted to ε(q) as the published method's is. In the gaps that share is 0.282 and that range 1.27 Å⁻¹, while for ε∞ DD-PBE0's share is 1.11 over r²SCAN's ε∞ of the cell. The structures are from the one k-point (¼, ¼, ¼), and the levels and masses from a 2×2×2 mesh that includes Γ. Permittivities are by perturbation theory, with the field on a shifted 2×2×2 mesh in r²SCAN, and at that one k-point in DD-PBE0, which lowered a hybrid's ε∞ by 1% in a cell of InGaZnO₄. The middle of the smooth cutoff is at 540 eV, or 510 in the hybrids and 570 in TASK, and the ageing's trials were at 330.", "film's_making": "The film is modelled by 6 cubic and periodic cells of 145 atoms, with no surface and no hydrogen of their own. They're fully oxidised (In at +3, Si at +4, Zn at +2), so no cation dopes them, and they have no carriers. A learned potential cooled each from a melt, at 30 K/ps from 1,900 to 700 K, at no pressure. Its cations began mixed at random, and cells so small can't show whether they would separate. r²SCAN relaxed the cells to zero pressure, though a cube keeps a shear stress, mostly of 1 to 2 GPa, and aged them: it put a vacancy (neutral, and +2) or a proton at each O, or a hydride beside each metal atom, relaxed, undid that and relaxed again, and kept forms that were over 0.04 eV lower with no O–O or metal–metal bond. A wider search can still find lower ones. A sputtered or ALD film isn't made so, and its structure may differ.", "definitions": "The gap is from the highest filled level to the lowest empty one. The former is a localised tail state, so it isn't a Tauc gap. An edge's zero is the electrostatic potential within 0.5 Å of the O nuclei, less the free atom's, as a mean. It depends on the PAW datasets, so only changes between films in one method mean anything. Those aren't band offsets, since the zero moves with O's neighbours, as a core level does. The mass is the mean of three at the conduction band's minimum, with no carriers. The ions' part is harmonic and at fixed strain, and one soft mode can raise it greatly, so a film's is its cells' median. A metal atom is bonded to each O within 2.65 Å for In, 2.15 Å for Si and 2.5 Å for Zn. The number of atoms that a state is spread over is the inverse of the sum of their shares' squares. Bragg strength is the mean of the three largest |⟨exp(ik·r)⟩|², and crystal-like atoms are counted by Steinhardt's q₆, each for the more ordered of the cations and the anions. A cell that passed 0.35 or 25% was dropped.", "known_errors": "The following tests are of the same methods in amorphous In–Ga–Zn oxides, and not in this film. In one cell of InGaZnO₄, Γ alone gave gaps within 0.05 eV (1.1%) of this mesh's in r²SCAN, TASK, HSE06, PBE0, DD-RSH-CAM and G₀W₀, and finer meshes raised r²SCAN's ε∞ by 0.4%. G₀W₀'s gap there, at Γ, was 21% wider from HSE06 than from r²SCAN. Before any ageing, eight cells of InGaZnO₄ that were three times as large had mean gaps at Γ 11 ± 4% narrower in r²SCAN and 7 ± 2% in HSE06 than eight of 168 atoms (with standard errors). So the gap isn't converged in size, probably since a larger cell holds a deeper tail state. In r²SCAN those cells were 1.3 ± 0.8% denser, and their mean bonds 0.1 to 0.2% longer. For ten cells drawn at random across the films, r²SCAN in VASP (at 600 eV, with its own PAW datasets) gave gaps at Γ 1.2 to 2.7% narrower than our DFT code's, and pressures of 0.8 to 1.1 GPa, which our DFT code's stiffnesses turn into 0.8 to 1.2% more volume. With harder datasets, at 750 eV and Γ alone, one of them had −0.6 GPa.", "lab_check": "Measured amorphous oxides with Sn, Si or Mg were compared with the nearest of our films, or with a mean of two. Films with W, Al, Hf or any other added cation weren't checked, nor were any masses, edges or permittivities. Four densities, of In–Si and In–Sn oxides, were 7.2% off in r²SCAN (root mean square), and their changes by 60% of the measured ones, which misses our bars of 5 and 50%. In–Si's three were 5 to 9% too high and In–Sn's 4% too low, but they were measured in different ways. With no bar set, ours were 16 and 21% denser than an ALD Sn–Zn oxide and SnO₂ from solution. The peaks of nine In–O, Sn–O and Zn–O bond lengths were 0.8% off (root mean square), within our bar of 2%. Against six measured gaps of oxides with Sn or Mg, HSE06's were 17 to 45% too narrow (31% on average), which misses our bar of 15%, r²SCAN's 63% and TASK's 36%, while DD-RSH-CAM's were on average 18% too wide. HISS's and DD-PBE0's were 12 and 15% off, either way (root mean squares). No method gave the changes from film to film better than guessing none, though the papers' ways of reading a gap differ by about as much as their films do. A measured gap is an extrapolated onset, which leaves out the tail states that set these.", "cell": 3, "structure_in_r²SCAN": {"cube's_side_Å": 12.2445, "positions_Å": ["In 8.256 3.424 0.780", "In 4.948 6.174 1.836", "In 10.530 7.425 11.725", "In 5.182 11.034 6.419", "In 11.897 7.337 3.046", "In 0.811 7.632 9.792", "In 4.652 2.862 2.385", "In 8.735 3.632 7.262", "In 0.047 2.932 6.901", "In 11.304 4.738 9.762", "In 0.941 11.814 8.399", "In 2.129 2.769 10.033", "In 3.841 9.348 3.256", "In 8.854 6.670 2.377", "In 4.944 7.437 10.956", "In 8.949 6.752 5.518", "In 2.781 0.269 1.127", "In 9.826 7.319 8.512", "In 3.433 1.876 7.143", "In 7.701 5.987 11.240", "In 5.989 3.203 9.746", "In 8.971 10.445 3.123", "In 7.066 0.502 8.299", "In 0.249 7.009 6.630", "In 5.641 11.748 3.018", "In 10.990 9.985 5.743", "In 7.133 9.021 0.903", "In 10.508 3.782 3.972", "In 2.321 0.410 4.569", "In 9.393 2.124 10.235", "Si 3.882 4.350 11.607", "Si 3.291 9.511 8.543", "Si 1.386 5.175 4.641", "Si 11.326 0.330 3.591", "Si 1.901 9.844 6.053", "Si 12.006 11.719 11.990", "Si 4.835 4.454 7.211", "Si 10.410 0.193 8.019", "Si 2.105 7.871 0.806", "Si 12.222 2.356 12.204", "Zn 6.065 1.995 5.545", "Zn 5.809 10.498 9.673", "Zn 6.508 8.213 4.383", "Zn 1.892 10.372 11.125", "Zn 0.992 2.793 2.764", "Zn 0.811 10.196 2.842", "Zn 0.910 5.152 0.319", "Zn 6.594 0.923 12.223", "Zn 7.681 8.752 10.128", "Zn 7.212 4.361 4.104", "Zn 10.421 10.348 9.893", "Zn 6.663 6.532 7.692", "Zn 4.157 0.383 9.871", "Zn 8.524 12.181 5.464", "Zn 4.934 10.799 0.103", "Zn 7.546 1.746 3.051", "Zn 2.054 5.197 8.058", "Zn 4.452 5.763 4.669", "Zn 9.406 12.059 0.626", "Zn 8.011 9.519 7.003", "O 3.240 9.333 6.890", "O 3.414 11.550 2.996", "O 0.163 3.498 1.101", "O 3.975 0.345 5.817", "O 11.239 3.023 11.098", "O 11.059 10.928 7.806", "O 5.486 10.077 4.569", "O 10.557 7.581 1.509", "O 0.384 11.635 10.482", "O 6.322 6.967 0.491", "O 5.961 9.412 11.241", "O 4.878 5.346 10.831", "O 11.607 6.287 8.357", "O 3.557 4.030 8.184", "O 8.894 10.171 5.355", "O 3.596 7.270 0.493", "O 1.468 1.848 11.773", "O 0.987 11.245 0.733", "O 7.756 2.330 8.881", "O 5.099 1.575 8.533", "O 3.376 11.561 11.448", "O 4.209 2.854 10.954", "O 6.547 2.431 1.348", "O 2.847 4.950 4.079", "O 7.960 10.919 1.214", "O 11.459 1.942 3.403", "O 1.788 9.856 9.098", "O 10.648 10.835 11.912", "O 0.906 6.770 4.601", "O 7.955 8.589 2.875", "O 3.998 8.394 9.410", "O 5.042 0.307 1.062", "O 6.683 10.610 7.950", "O 7.621 3.226 5.568", "O 4.859 5.926 6.531", "O 12.198 6.111 11.148", "O 2.311 4.593 11.248", "O 5.614 1.569 3.700", "O 7.743 12.169 3.629", "O 2.680 1.919 2.518", "O 10.156 3.375 8.732", "O 10.539 3.574 6.007", "O 8.704 3.344 2.924", "O 10.449 7.896 6.410", "O 8.806 5.403 0.767", "O 11.759 1.117 7.911", "O 0.814 3.780 8.768", "O 6.673 0.329 6.239", "O 1.698 2.034 5.907", "O 2.184 9.680 4.496", "O 7.573 6.251 4.023", "O 6.712 7.104 9.643", "O 0.555 9.072 6.490", "O 11.489 0.941 0.321", "O 4.091 4.383 0.976", "O 8.646 1.486 12.112", "O 0.644 12.058 3.436", "O 6.182 4.506 8.125", "O 4.730 3.277 6.093", "O 4.790 7.433 3.548", "O 1.577 8.494 11.626", "O 2.175 9.044 1.923", "O 9.586 6.096 10.259", "O 0.336 4.329 3.737", "O 8.526 8.168 11.764", "O 7.198 7.909 6.248", "O 10.288 6.015 3.887", "O 7.491 3.899 11.073", "O 2.428 1.044 8.886", "O 1.092 4.896 6.247", "O 10.754 12.070 5.023", "O 10.382 11.867 2.450", "O 8.610 5.813 7.362", "O 11.208 8.566 10.061", "O 9.126 0.634 7.168", "O 8.911 9.207 8.763", "O 1.864 7.060 8.136", "O 11.461 9.325 3.684", "O 5.484 4.639 3.254", "O 1.143 6.718 1.468", "O 6.231 0.069 10.452", "O 9.848 0.127 9.570", "O 5.326 9.842 1.767", "O 4.166 10.915 8.606", "O 1.567 11.396 6.407"], "greatest_shear_stress_from_being_held_cubic_GPa": 1.3}, "network_in_r²SCAN": {"percent_of_atoms_by_their_number_of_bonds": {"In": {"5": 43, "6": 57}, "Si": {"4": 100}, "Zn": {"4": 60, "5": 40}, "O": {"2": 2, "3": 49, "4": 47, "5": 1}}, "bonds'_quartiles_Å": {"In–O": [2.118, 2.175, 2.234], "Si–O": [1.623, 1.634, 1.652], "Zn–O": [1.955, 2.002, 2.089]}, "percent_of_linked_polyhedra_that_share": {"a corner": 77, "an edge": 22, "a face": 0}, "radius_of_a_cell's_widest_void_to_the_nuclei_Å": 2.4, "Bragg_strength": 0.15, "percent_of_crystal-like_atoms": 0, "mean_Bader_charges_e": {"In": 1.95, "Si": 3.31, "Zn": 1.32, "O": -1.39}}, "edge_states_in_HSE06": {"highest_filled": {"atoms_that_it_is_spread_over": 11, "percent_on": {"In": 3, "Si": 0, "Zn": 11, "O": 86}}, "lowest_empty": {"atoms_that_it_is_spread_over": 120, "percent_on": {"In": 32, "Si": 2, "Zn": 15, "O": 51}}}, "warnings_on_these_values": ["permittivities: soft_polar_mode", "DD-PBE0's ε∞: coarse_field_mesh"], "values": {"gap, in eV": {"r²SCAN": 1.43, "TASK": 2.37, "HSE06": 2.52, "HISS": 3.43, "DD-PBE0": 3.53, "DD-RSH-CAM": 4.32}, "valence edge against a reference at the O atoms, in eV": {"r²SCAN": -10.16, "TASK": -10.66, "HSE06": -10.97, "HISS": -11.98, "DD-PBE0": -11.62, "DD-RSH-CAM": -12.43}, "conduction edge against a reference at the O atoms, in eV": {"r²SCAN": -8.73, "TASK": -8.29, "HSE06": -8.45, "HISS": -8.55, "DD-PBE0": -8.09, "DD-RSH-CAM": -8.11}, "electron's effective mass, in m₀": {"r²SCAN": 0.264, "TASK": 0.319, "HSE06": 0.284}, "optical permittivity ε∞": {"r²SCAN": 3.94, "DD-PBE0": 3.53}, "ions' part of the static permittivity": {"r²SCAN": 8.8}, "density, in g/cm³": {"r²SCAN": 5.78}, "mean In–O bond, in Å": {"r²SCAN": 2.189}, "mean Si–O bond, in Å": {"r²SCAN": 1.633}, "mean Zn–O bond, in Å": {"r²SCAN": 2.034}, "mean number of bonds of In": {"r²SCAN": 5.57}, "mean number of bonds of Si": {"r²SCAN": 4.0}, "mean number of bonds of Zn": {"r²SCAN": 4.4}, "mean number of bonds of O": {"r²SCAN": 3.47}}, "ageing_in_r²SCAN": {"trials": 755, "distinct_lower_forms_found,_summed_over_their_rounds": 12, "lower_forms_taken": 2, "each_cell's_fall_in_energy_eV": [0.49], "like_trials_afterwards_at_random_sites": 24, "falls_of_over_0.04_eV_in_those": []}, "note_on_the_runs": "A run of the ageing, or of its test, holds up to about 50 relaxations, of which only the longest gives the steps and atoms below. A figure in a warning there is one run's.", "run_times": ["anneals by molecular dynamics, and relaxations with a learned potential, and not DFT, 3 runs (145 atoms): 80 to 894 s each on one shared H100.", "r²SCAN relaxation of the atoms and the volume, in our DFT code, 3 runs (145 atoms): 27 to 120 s each on 16 vCPUs (AMD EPYC, Intel Xeon).", "rough r²SCAN relaxations that age the cell, in our DFT code, 252 runs (144 to 146 atoms): 163 to 1,660 s each on 8 vCPUs (AMD EPYC, Intel Xeon).", "r²SCAN relaxations of the ageing's lower forms, in our DFT code, 2 runs (145 atoms): 145 to 153 s each on 16 vCPUs (AMD EPYC, Intel Xeon).", "permittivities by perturbation theory, in r²SCAN and then DD-PBE0, in our DFT code (145 atoms): 79 s on one H100.", "single points in r²SCAN, TASK, HSE06, HISS, DD-PBE0, DD-RSH-CAM, with the search for lower states, in our DFT code (145 atoms): 151 s on one H100.", "effective masses by perturbation theory, in r²SCAN, TASK and HSE06, in our DFT code (145 atoms): 21 s on one H100.", "r²SCAN relaxations that test the cell's ageing, in our DFT code (144 atoms): 1,945 s on 16 vCPUs (AMD EPYC)."]}